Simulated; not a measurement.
{"formula": "YVO3", "space_group": "Pnma", "property": "a calculation that gave no result", "of": {"calculation": "a search for hops in a learned potential", "settings": {"ion": "O", "by": "interstitial"}}, "method": {"name": "a search for hops in a learned potential, for the crystal as relaxed in r²SCAN+U (U = 1 eV on V)", "program": "UPET 0.3.1, and the DFT code"}, "notes": ["The remaining notes are on the crystal's structure and ground state.", "In our tests on oxides, the gap in r²SCAN with a U missed measured ones by 0.5 eV on average, and was about as often too wide as too narrow.", "r²SCAN+U can choose the wrong magnetic order, or give one to a crystal that really has none."], "structure": {"cell": {"a": 5.683, "b": 7.534, "c": 5.273}, "sites": [["Y", "4c", 0.0711, 0.25, 0.4808], ["V", "4a", 0, 0, 0], ["O", "4c", 0.4559, 0.25, 0.6141], ["O", "8d", 0.189, 0.5567, 0.695]], "relaxed_in": "r²SCAN+U (U = 1 eV on V)", "starting_structure": "a measured one from the Crystallography Open Database"}, "ground_state": {"method": "r²SCAN+U", "program": "dft", "energy_above_hull_meV_per_atom": 0, "magnetic_order": "ferromagnetic"}, "notes_on_the_results": {"notes": ["No barrier is given for interstitial O, since the search in the learned potential failed to reach the saddle of a hop that may decide the barrier. So DFT had no sound path to calculate. The search ran in the learned potential PET-OMat, in a supercell of 80 atoms that repeats every 10.5 Å, with the crystal's lattice held. The interstitial and its saddles were then relaxed again in a cell of 320 atoms (15.5 Å), whose energies are given. The potential has no notion of charge. The interstitial can rest in several forms. The lowest turned up only along one of the paths, and is at (0.16, 0.25, 0.12), with 2 V at 1.98 Å and 2 Y at 2.16 to 2.28 Å. Form A, which is 0.13 eV higher, is at (0.11, 0.01, 0.40), with 2 V at 2.01 Å and 2 Y at 2.14 to 2.21 Å. Form B, which is 0.30 eV higher, is a pair of O atoms 2.31 Å apart that share one O1 site. Energies are counted from the interstitial's lowest form. The interstitial's lowest hops are one from form B to form B, of 1.43 Å along b, with its saddle at 0.66 eV; one from form B to form B, in which 4 atoms move together, by 2.21, 1.73, 1.46 and 0.92 Å, at 0.86 eV; one from form B to form B, in which 3 atoms move together, by 1.57, 1.46 and 0.92 Å, at 0.95 eV; one from form B to form B, in which 3 atoms move together, by 1.63, 1.46 and 0.92 Å, at 0.95 eV; one from form B to form B, in which 4 atoms move, but not in step, by 2.38, 1.73, 0.92 and 0.92 Å, at 0.96 eV. Of 25 candidate hops, 10 were followed to a saddle. As the potential relaxes them, without DFT, the hops that it followed to a saddle cross the crystal along b at 0.86 eV, which is at best an upper limit. That figure doesn't count as a value. Halfway along, and roughly relaxed by the potential in the smaller cell, one hop whose saddle wasn't reached lies at 0.50 eV. The search broke down there, so that is no result. Every barrier, place, length and energy here, but the perfect crystal's, comes from structures that the learned potential relaxed and DFT didn't. Fixed settings of the search for hops, unless a run says otherwise: BFGS relaxes the defect's forms to 0.015 eV/Å or for 150 steps, whichever comes first. Each hop is first relaxed halfway along, in up to 5 of the roomiest ways past the atoms in between. Only hops that may bear on a barrier, and a few more, get a band, by one of those ways. Another way gets one only if its middle lies below that band's top, so a lower way can be missed. A band starts with 5 to 9 images between its ends, and has springs of 1 eV/Å² and the improved tangent. FIRE moves it to 0.3 eV/Å or for 25 steps, and then, with its top image climbing and looser limits for the others, to 0.04 eV/Å or for 80 steps. A band that passes a resting place is split there. A top image that hasn't settled is then moved on its own, by BFGS. A hop is given up if its ends relax to other places, if over 0.12 eV/Å is left on its top image, or if an atom jumps over 2.2 Å between images. In a larger cell BFGS relaxes each form and saddle to 0.01 eV/Å or for 110 steps, with a saddle kept from moving along its band. Any band still running 120 minutes into the search is stopped, and so is any relaxation at 180 minutes. Within one search, any second potential only recalculates the energies, with no atom moved, and its figures aren't given here."]}, "run_times": {"this_calculation": ["The learned potential PET-OMat, relaxations and nudged elastic bands for an interstitial's hops, then single points of the smaller cell in MACE-MPA-0 (81 atoms, at least 10 paths, minima and saddles relaxed again with 321 atoms): 26 min on 16 vCPUs (AMD EPYC)."]}}